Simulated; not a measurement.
{"formula": "Ti3Pt4Sb4", "space_group": "I-42m", "property": "refractive index and optical absorption", "method": {"name": "r²SCAN by independent particles, moved to HSE06's gap, without excitons, local fields, phonons or spin–orbit coupling", "program": "dft", "known_error": "In our tests on 54 crystals with direct gaps over 1.2 eV, it missed the refractive index measured below the gap by 3% on average, while Abbe numbers were about a quarter too high, and absorption near the edge was often only half the measured."}, "notes": ["If p, d or f levels of Pt and Sb form a band edge, spin–orbit coupling mixes them, which can brighten a weak or forbidden transition, though not one that parity forbids.", "The onsets share the error of HSE06's gap. In our tests on nine compounds of Pd, Pt or Ir without moments, none an oxide, fluoride or chloride, HSE06 missed the measured gap by 0.3 eV on average, either way."], "caution": "Some of these results are doubtful; see the notes after them.", "structure": {"cell": {"a": 6.207, "c": 12.18}, "sites": [["Ti", "2a", 0, 0, 0], ["Ti", "4d", 0, 0.5, 0.25], ["Pt", "8i", 0.2319, 0.2319, 0.1309], ["Sb", "4c", 0, 0.5, 0], ["Sb", "4e", 0, 0, 0.2684]], "relaxed_in": "r²SCAN", "starting_structure": "a calculated one from the Open Quantum Materials Database"}, "values": {"refractive_index_at_long_wavelengths": 3.93, "electronic_permittivity": 15.4, "refractive_index_at_589_nm": 5.48, "refractive_index_at_589_nm_by_polarisation": {"across c": 5.51, "along c": 5.42}, "birefringence_at_long_wavelengths": 0.07, "birefringence_at_589_nm": 0.093, "abbe_number": null, "onset_of_direct_absorption_at_1_per_μm_eV": 1.94, "onset_above_band_gap_eV": 0.51, "onset_of_direct_absorption_at_10_per_μm_eV": 2.19, "direct_absorption_at_589_nm_per_μm": 4.8, "efficiency_of_an_ideal_solar_cell_0.5_μm_thick_by_direct_absorption_percent": 16.9}, "ground_state": {"method": "r²SCAN", "program": "dft", "energy_above_hull_meV_per_atom": 0, "magnetic_order": "none"}, "notes_on_the_results": {"notes": ["Every transition is moved up by 0.59 eV, which makes the least direct gap 1.71 eV, as in HSE06. The band gap in HSE06 is 1.43 eV, and without phonons nothing is absorbed between the two.", "The transition across r²SCAN's least direct gap, at Γ, is forbidden or nearly so: its Kane energy 2|p|²/m is under 0.01 eV. The first transition at that point whose mean Kane energy is 1 eV or more lies 1.49 eV higher.", "The polarisations' onsets lie close together: their spread, from where one reaches 1 per μm to where all do, is 0.07 eV.", "Up to 9 eV, the mean ε₂, smoothed, has peaks of 29 at 2.8 eV, 20 at 4.0 eV and 11 at 6.1 eV.", "Light of 589 nm lies above the direct gap, so the index there is the real part of a complex one, which we haven't tested and which can change fast with the wavelength. The mean index rises by 0.8604 from 656 to 486 nm, for an Abbe number of 5.2, which doesn't count, since the crystal absorbs at or near those wavelengths.", "Sunlight (AM1.5G) offers 31.5 mA/cm² above the band gap of 1.43 eV, of which a film 500 nm thick on a mirror, with no reflection at its front, absorbs 16.5 by direct transitions. With only the radiative loss of a perfect absorber with that gap, a film's efficiency would be 16.9%.", "Spin–orbit coupling, which is left out, narrows the least direct gap by 0.10 eV, and may move the onsets by as much.", "The remaining notes are on the crystal's structure and ground state.", "Without spin–orbit coupling, a narrow gap in r²SCAN of a compound of Sb, Te, Hg or Tl can be too wide as well as too narrow."]}, "run_times": {"this_property": ["HSE06 single point with band energies (11 atoms, 75 k-points, bands at 5 k-points): 64 s on 16 vCPUs (AMD EPYC).", "r²SCAN single point with independent-particle optics, 2 runs (11 atoms, 147 k-points): 29 s (1 k-point for the optics, 52 empty bands) and 10 min (80 empty bands) on 4 vCPUs (AMD EPYC).", "Together these used 60 vCPU-minutes."]}}